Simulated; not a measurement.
{"formula": "RbK2As", "space_group": "Fm-3m", "property": "relaxed structure and formation energy", "method": {"name": "r²SCAN+rVV10", "program": "dft"}, "notes": ["A learned potential took the relaxation's first steps, and DFT finished it. No distortion of lower symmetry was looked for, except any that an order of spins or orbitals brings, so the crystal may be unstable against one.", "The hull is built from a list of measured and predicted phases of these elements, in the same method. Most of those were relaxed by a learned potential and then loosely by DFT, which in a few left the potential's cell as it was.", "The formation energy is relative to bcc Rb, bcc K and grey As.", "The gap in r²SCAN+rVV10 is typically 20 to 30% too narrow, by our tests."], "values": {"formation_energy_eV_per_atom": -0.459, "energy_above_hull_meV_per_atom": 0, "cohesive_energy_eV_per_atom": 1.89, "band_gap_eV": 1.32, "gap_is_direct": false, "least_direct_gap_eV": 1.36, "density_g_per_cm3": 3.02, "volume_Å3_per_atom": 32.83, "magnetic_order": "none", "dimensions_of_bonding": 3, "is_polar": false, "nearest_neighbours_Å": {"K–As": 3.49, "Rb–K": 3.49}, "neighbours": {"Rb": "8 K at 3.49 Å and 6 As at 4.03 Å", "K": "4 As at 3.49 Å and 4 Rb at 3.49 Å [KAs₄ tetrahedron]", "As": "8 K at 3.49 Å and 6 Rb at 4.03 Å"}, "lowest_mixture_of_other_formulas": [{"formula": "K3As", "space_group": "P6_3/mmc", "share_of_atoms": 0.5, "formation_energy_eV_per_atom": -0.468, "structure_is_from": "the Materials Project"}, {"formula": "Rb2KAs", "space_group": "P6_3/mmc", "share_of_atoms": 0.5, "formation_energy_eV_per_atom": -0.447, "structure_is_from": "OQMD"}], "energy_above_that_mixture_meV_per_atom": -1}, "structure": {"cell": {"a": 8.069}, "sites": [["Rb", "4a", 0, 0, 0], ["K", "8c", 0.25, 0.25, 0.25], ["As", "4b", 0.5, 0.5, 0.5]], "relaxed_in": "r²SCAN+rVV10", "before_relaxation": {"source": "a calculated one from the Alexandria database", "space_group": "Fm-3m", "cell": {"a": 8.279}, "sites": [["Rb", "4a", 0, 0, 0], ["K", "8c", 0.25, 0.25, 0.25], ["As", "4b", 0.5, 0.5, 0.5]]}}, "notes_on_the_results": {"notes": ["An estimate puts this formula's other structure higher. It rests on a stored DFT result in the DFT code's r²SCAN, shifted by a fit to the scale of the DFT code's r²SCAN+rVV10. Only the shift depends on a structure that a learned potential relaxed. The nearest is in space group P6_3/mmc, and is estimated to lie about 40 meV per atom higher.", "The relaxed crystal is itself among the listed phases, one built by analogy.", "No moments survive from a start with parallel spins.", "The band gap is indirect, from X to Γ. The least direct gap lies at Γ."], "on_the_method": {"known_error": "On compounds with a large volume per atom in our tests, it missed measured formation enthalpies by 0.06 eV per atom and volumes by 1.7% on average. Its competing phases and elements may have used any of our builds. Put on one zero, their energies agreed within 0.13 meV per atom in nine of ten, but about one magnetic run in fifty ended in another state."}}, "run_times": {"relaxation_and_ground_state": ["The learned potential PET-MAD, first guess at the structure, which DFT may not use (4 atoms): 19 s on 4 vCPUs (Intel Xeon).", "r²SCAN+rVV10 single point, 2 runs (4 atoms): 6 s (4×4×4 k-mesh, spin-polarised) and 6 s (7×7×7 k-mesh) on 4 vCPUs (Intel Xeon).", "r²SCAN+rVV10 relaxation (4 atoms, 4×4×4 k-mesh, 4 steps): 8 s on 4 vCPUs (Intel Xeon).", "r²SCAN+rVV10 single point with band energies, 2 runs (4 atoms, 4×4×4 k-mesh): 4 s (bands at 6 k-points) and 7 s (bands at 33 k-points) on 4 vCPUs (Intel Xeon).", "Together these used 3.3 vCPU-minutes."]}}